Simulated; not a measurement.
{"formula": "Li2CuBr3", "space_group": "Imm2", "property": "effective masses", "method": {"name": "r²SCAN without spin–orbit coupling or phonons, as the bare bands' conductivity masses, averaged over each edge's carriers at 300 K", "program": "The DFT code and BoltzTraP2 26.3.1", "known_error": "We have no test on bands as narrow as its holes', whose masses depend strongly on the functional, and whose real carriers often hop as small polarons, while in our tests the electrons' masses of 12 semiconductors were 8% off HSE06's."}, "notes": ["A carrier's mass is the harmonic mean over directions.", "The distance to the next band is the least at one k-point, among the states within 0.1 eV of the edge.", "Values are capped at 50 mₑ. A heavier mass is only rough, and the interpolation's noise can make it far too light.", "The remaining notes are on the crystal's structure and ground state.", "r²SCAN binds monovalent Cu in halides too weakly against divalent Cu and the metal, by 0.3 to 0.5 eV for each Cu atom in our tests against measurement. So it makes the real CuCl, CuBr and CuI unstable, and halides with less Cu too stable.", "r²SCAN puts Cu's and Ag's filled d levels too high, so such a compound's gap is typically 1 to 2 eV too narrow, and can close."], "values": {"electron_mass_mₑ": 0.36, "electron_masses_by_direction_mₑ": {"along a": 0.32, "along c": 0.38, "along b": 0.39}, "electron_density_of_states_mass_mₑ": 0.36, "effective_density_of_conduction_states_at_300_K_per_cm3": 5.4e+18, "conduction_bottom_at": "Γ", "distance_to_the_next_conduction_band_eV": 2.21, "hole_mass_mₑ": 3.0, "hole_masses_by_direction_mₑ": {"along a": 1.1, "along c": 26, "along b": "over 50"}, "hole_density_of_states_mass_mₑ": 8.4, "effective_density_of_valence_states_at_300_K_per_cm3": 6.1e+20, "valence_top_at": "Γ", "distance_to_the_next_valence_band_eV": 0.1}, "structure": {"cell": {"a": 4.091, "b": 12.259, "c": 5.764}, "sites": [["Li", "4d", 0, 0.3347, 0], ["Cu", "2a", 0, 0, -0.0001], ["Br", "2b", 0, 0.5, 0.7375], ["Br", "4d", 0, 0.1641, 0.754]], "relaxed_in": "r²SCAN", "starting_structure": "a calculated one from the Alexandria database"}, "ground_state": {"method": "r²SCAN", "program": "dft", "energy_above_hull_meV_per_atom": 23, "magnetic_order": "none"}, "notes_on_the_results": {"notes": ["Holes, whose edge lies at Γ: 1.05 mₑ along a, 26.0 along c and 1400 along b, with a harmonic mean of 3.03. Their density-of-states mass, with all bands and valleys, is 8.43 mₑ. At the edge's own wavevector, the next band lies 0.18 eV lower. Among the states within 0.1 eV of the edge, that vertical distance falls to about 0.10 eV."]}, "run_times": {"this_property": ["r²SCAN single point with band energies, 5 runs (6 atoms, 64 k-points): from 8 s (bands at 1 k-point) to 22 s (bands at 162 k-points) on 4 vCPUs (Intel Xeon), summing to 74 s.", "r²SCAN single point with band energies, 2 runs (6 atoms, 64 k-points, bands at 320 k-points): 9 to 18 s each on 16 vCPUs (Intel Xeon).", "BoltzTraP2, band interpolation and Boltzmann transport (6 atoms, 4 bands, 378 irreducible k-points): 24 s on 4 vCPUs (AMD EPYC).", "Together these used 14 vCPU-minutes."]}}